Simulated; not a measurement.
{"formula": "Sr2ZnWO6", "space_group": "P2_1/c", "property": "point defect", "of": {"defect": "Li on Sr's site"}, "method": {"name": "DD-RSH-CAM supercell at one k-point, with the atoms held where r²SCAN left them after a search in PBEsol, and corrected for its size", "program": "VASP 6.6.1, with our DFT code for the band gap and the permittivities, and pydefect 0.10.1 for the correction", "known_error": "Four deep acceptors' levels were 0.4 to 1.2 eV deeper than measured."}, "notes": ["Charges from +1 to −1 were calculated, in a supercell of 80 atoms whose images lie 11.2 Å apart. There, at one mean-value k-point, away from Γ, VASP relaxed ten defect structures with PBEsol, and then, with r²SCAN, the best at each charge that the defect held. A relaxation stops, often at its first step in the second functional, once it is predicted to gain under 4 meV more in the first or 8 meV in the second, and that gain is counted. One that runs out of steps may have up to 50 meV left. The size correction (after Kumagai and Oba) uses a static permittivity of 25 to 32 by axis.", "This Li has no valence electron left to give once the defect's charge is −1, so at +1 the further holes are on the host's atoms. Only the nearest neighbours are listed, so longer bonds may be left out.", "The remaining notes are on the crystal's structure and ground state.", "In a wide-gap oxide of Ti, V, Nb, Ta, Mo or W, the gap in r²SCAN is typically 0 to 15% below the measured edge of absorption, by our tests.", "With spin–orbit coupling a gap in r²SCAN is usually too narrow, so it needn't be nearer the real one than the gap without."], "caution": "Some of these results are doubtful; see the notes after them.", "structure": {"cell": {"a": 5.627, "b": 5.607, "c": 9.713, "beta": 125.35}, "sites": [["Sr", "4e", 0.2524, 0.017, 0.7495], ["Zn", "2a", 0, 0, 0], ["W", "2d", 0.5, 0, 0.5], ["O", "4e", 0.2077, 0.0063, 0.2609], ["O", "4e", 0.2666, 0.7173, 0.0273], ["O", "4e", 0.3125, 0.2373, 0.0279]], "relaxed_in": "r²SCAN", "starting_structure": "a measured one from the Crystallography Open Database"}, "values": {"host_band_gap_eV": 5.84, "stable_charges": [1, -1], "transition_levels": [{"charges": "+1/-1", "above_valence_band_eV": 1.91, "below_conduction_band_eV": 3.93}]}, "ground_state": {"method": "r²SCAN", "program": "our DFT code", "energy_above_hull_meV_per_atom": 0, "magnetic_order": "none"}, "notes_on_the_results": {"notes": ["The perfect crystal gains by a distortion that a defect or a carrier set off in another calculation, so it is probably unstable at 0 K, and these numbers are for the undistorted form.", "VASP then ran DD-RSH-CAM on three of the defect's structures and on the perfect cell, with the atoms held. Those are the states that were stable in r²SCAN or might become so, and the hybrid hasn't tested any other charge. The valence-band top is the perfect cell's highest level, moved by r²SCAN's step from its k-point to the true top, and the gap of 5.8 eV is DD-RSH-CAM's by our DFT code. These values leave out spin–orbit coupling, which narrows the ground state's gap by 0.10 eV. DD-RSH-CAM's share of exact exchange falls from 100% at short range to 23% at long range, which is the inverse of the crystal's electronic permittivity, and is half way between at 0.3 Å. Where a band edge is made of d levels whose shell isn't full, DD-RSH-CAM's gap can be far too wide: by 1 to 3 eV in the monoxides from MnO to NiO (Liu et al., 2020, J. Phys.: Condens. Matter 32, 015502). In our tests it is 0.7 eV too wide in TiO₂, whose shell is empty, and in LiCoO₂, whose cobalt has no moment, it is 6.5 eV where HSE06 gives 4.2.", "As the Fermi level rises through the gap, the defect's charge goes from +1 to −1. (+1/−1) lies 1.91 eV above the valence-band top and 3.93 eV below the conduction-band bottom. It takes more than one electron at once (negative U), and there the charge 0 lies 0.24 eV higher.", "Counting from the valence-band top, the study from r²SCAN's energies, in HSE06's gap of 4.6 eV, has (+1/−1) at 0.93 eV. That puts (+1/−1) 3.65 eV below HSE06's conduction-band bottom.", "At a charge of −1, it has 4 O at 2.07 to 2.30 Å, where Sr had 9 O at 2.54 to 2.95 Å (of which 5 O are now 3.28 to 3.65 Å away), and lies 0.9 Å off the site. At a charge of +1, it has 5 O at 2.02 to 2.97 Å, where Sr had 9 O at 2.54 to 2.95 Å (of which 4 O are now 3.07 to 3.38 Å away), and lies 0.6 Å off the site, and one O atom has moved 1.4 Å off its site, and two O have formed a bond of 1.51 Å.", "At a charge of 0, DD-RSH-CAM leaves a force of 1.0 eV/Å, net of any in the perfect cell, on an atom of a localised state that misses being stable by 0.24 eV, so that state might gain up to some tenths of an eV by relaxing."]}, "run_times": {"this_property": ["Our DFT code, r²SCAN DFPT permittivity and Born charges with their ground state (20 atoms, 36 k-points, further k-points of its own for the field's response): 20 s on 16 vCPUs (AMD EPYC).", "Our DFT code, RPA@r²SCAN dielectric matrix at one q-point with its ground state (20 atoms, 2 k-points, 1,043 empty bands, 150 eV screening cutoff): 26 s on 16 vCPUs (AMD EPYC).", "Our DFT code, DD-RSH-CAM single point (20 atoms, 24 k-points): 53 s on 16 vCPUs (AMD EPYC).", "Our DFT code, DD-RSH-CAM's screened stand-in single point with band energies (20 atoms, 24 k-points, bands at 6 k-points): 2.7 min on 16 vCPUs (AMD EPYC).", "Our DFT code, r²SCAN single point (20 atoms, 36 k-points): 8 s on 4 vCPUs (AMD EPYC 9R45).", "Our DFT code, HSE06 single point with band energies (20 atoms, 24 k-points, bands at 6 k-points): 1.9 min on 16 vCPUs (AMD EPYC).", "Our DFT code, r²SCAN single point with band energies (20 atoms, 80 k-points, bands at 4 k-points): 14 s on 4 vCPUs (AMD EPYC).", "Our DFT code, r²SCAN DFPT Γ-point phonons, permittivity and Born charges with their ground state (20 atoms, 36 k-points, further k-points of its own for the field's response): 29 s on 16 vCPUs (AMD EPYC).", "pydefect, finite-size charge corrections, 21 runs: 2 to 3 s each on 4 vCPUs, summing to 44 s.", "Its runs, timed or not, include those on the perfect crystal, and the semilocal search for the defect's structures."]}}